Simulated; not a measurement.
{"formula": "RbLiO", "space_group": "Pnma", "property": "large polarons", "method": {"name": "r²SCAN, by Fröhlich's model and Feynman's solution of it, from the band masses, the Born charges and the vibrations at Γ", "program": "dft", "known_error": "In our tests on six simple semiconductors and halides, the electrons' coupling lay within 20% of the value that follows from measurements in five (listed by Devreese, arXiv:cond-mat/0004497) and was half of it in CuCl (whose measured phonon we took from memory), and holes, edges of d or f bands and compounds of Pb, Bi or Po weren't tested."}, "notes": ["Masses are in electron masses, at the polar phonons' energy from each band edge, and α is the Fröhlich coupling. The model leaves out short-range forces, which can trap a carrier whatever its α.", "Here k is in the reciprocal vectors of the cell that is given.", "The remaining notes are on the crystal's structure and ground state.", "The gap in r²SCAN is typically 20 to 30% too narrow, by our tests."], "caution": "Some of these results are doubtful; see the notes after them.", "values": {"electron_frohlich_coupling": 3.22, "electron_polaron_binding_meV": 123, "electron_polaron_mass_m_e": 0.86, "hole_frohlich_coupling": null, "hole_polaron_binding_meV": null, "hole_polaron_mass_m_e": null, "mean_longitudinal_polar_phonon_meV": 37}, "structure": {"cell": {"a": 6.525, "b": 3.494, "c": 8.88}, "sites": [["Rb", "4c", 0.0027, 0.25, 0.1789], ["Li", "4c", 0.3977, 0.25, 0.0023], ["O", "4c", 0.187, 0.25, 0.5478]], "relaxed_in": "r²SCAN", "starting_structure": "a measured one from the Crystallography Open Database"}, "ground_state": {"method": "r²SCAN", "program": "dft", "energy_above_hull_meV_per_atom": 0, "magnetic_order": "none"}, "notes_on_the_results": {"notes": ["ε∞ is 2.94 and ε₀ is 10.6, and 1/ε∞ − 1/ε₀, as a mean over directions, is 0.245. The longitudinal polar modes that screen most lie between 19 and 81 meV. One mean stands for them only roughly.", "Electrons, at Γ: the conductivity mass is 0.43, and α uses ⟨√m⟩² = 0.42. Summed over the polar modes, α is 3.22, and with a mean phonon of 37 meV the length √(ħ/2mω) is 15.7 Å. The polaron is bound by 123 meV, and its mass is 0.86.", "Holes, at a point near k = (0, 0.07, 0.33): by our interpolation, one of their bands is flat, or curves the other way, in some direction, so no mass is given, and the model isn't applied.", "Each band within 0.12 eV of an edge is calculated out to 0.4 Å⁻¹ from it, and interpolated smoothly between the calculated directions. The conductivity mass is from the carriers' mean squared speed in those bands, by Boltzmann's weights. Their kT is set to two fifths of the phonons' energy, so that a parabolic band's current would be carried at that energy.", "For the coupling and the range of masses, a band is taken as a parabola in each direction, which understates α and the polaron's mass where it flattens further out. Where it doesn't reach the phonons' energy, the parabola is fitted where it comes nearest to that, and is rough. In the coupling, a split-off band counts by its Boltzmann factor at 300 K, or is left out if it's over 0.04 eV away and flat in some direction. A polaron's mass is the conductivity mass times the factor that Feynman's whole solution gives for the ellipsoid that best fits its band.", "The lowest vibration at Γ, at 13 cm⁻¹, is too near zero to tell whether the crystal would distort."]}, "run_times": {"this_property": ["r²SCAN DFPT Γ-point phonons, permittivity and Born charges with their ground state (12 atoms, 48 k-points, further k-points of its own for the field's response): 11 s on 16 vCPUs (AMD EPYC).", "r²SCAN single point with band energies, 4 runs (12 atoms, 48 k-points): from 8 s (bands at 1 k-point) to 18 s (bands at 56 k-points) on 4 vCPUs (Intel Xeon), summing to 46 s.", "r²SCAN single point with band energies (12 atoms, 48 k-points, bands at 204 k-points): 7 s on 16 vCPUs (Intel Xeon).", "Together these used 7.9 vCPU-minutes."]}}